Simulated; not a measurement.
{"formula": "CsLi2(NH2)3", "space_group": "Cmcm", "property": "band gap", "method": {"name": "HSE06, without phonons or spin–orbit coupling, but for the values that name the coupling", "program": "dft", "known_error": "In our tests on 150 semiconductors to which it gave 1 to 4 eV, HSE06 missed the measured gap by 0.3 eV on average, and was up to about 1 eV too narrow in ionic ones."}, "caution": "The crystal's structure or ground state is in some doubt; see the notes after the results.", "values": {"band_gap_eV": 3.68, "gap_type": "direct", "valence_top_at": "Γ", "conduction_bottom_at": "Γ", "least_direct_gap_eV": 3.68, "band_gap_with_spin_orbit_eV": 3.68}, "structure": {"cell": {"a": 8.626, "b": 10.992, "c": 5.362}, "sites": [["Cs", "4c", 0, 0.2052, 0.25], ["Li", "8e", 0.3561, 0, 0], ["N", "4c", 0, 0.5966, 0.25], ["N", "8g", 0.2268, 0.9027, 0.25], ["H", "8g", 0.0913, 0.6559, 0.25], ["H", "8g", 0.1181, 0.9397, 0.25], ["H", "8g", 0.2026, 0.812, 0.25]], "relaxed_in": "r²SCAN+rVV10", "starting_structure": "a measured one from the Crystallography Open Database"}, "ground_state": {"method": "r²SCAN+rVV10", "program": "dft", "energy_above_hull_meV_per_atom": 0, "band_gap_eV": 2.78, "magnetic_order": "none"}, "notes_on_the_results": {"notes": ["Spin–orbit coupling doesn't change the gap in r²SCAN on this structure, and so is taken not to change HSE06's.", "The remaining notes are on the crystal's structure and ground state.", "Learned potentials relaxed some other structures of this formula and put them higher, and DFT didn't calculate them, so one may still be lower."]}, "run_times": {"this_property": ["HSE06 single point with band energies (24 atoms, 54 k-points, bands at 2 k-points): 15 s on 16 vCPUs (AMD EPYC).", "r²SCAN single point (24 atoms, 48 k-points): 7 s on 4 vCPUs (AMD EPYC).", "r²SCAN single point (24 atoms, 180 k-points): 6 s on 16 vCPUs (AMD EPYC).", "r²SCAN single point with band energies (24 atoms, 48 k-points, bands at 67 k-points): 7 s on 16 vCPUs (AMD EPYC).", "r²SCAN single point with band energies (24 atoms, 48 k-points, bands at 4 k-points): 7 s on 4 vCPUs (AMD EPYC).", "r²SCAN+SOC single point with band energies (24 atoms, 48 k-points, with a search for the band edges over many further k-points): 6 s on 16 vCPUs (AMD EPYC).", "Together these used 10 vCPU-minutes.", "Of these, the runs added for a study of the band edges with spin–orbit coupling (methods run: r²SCAN, r²SCAN+SOC) used 6.0 vCPU-minutes.", "A calculation may also rest on runs that weren't added for it."]}}